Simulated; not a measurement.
{"formula": "CdCr2SeS3", "space_group": "Imm2", "property": "refractive index and optical absorption", "method": {"name": "r²SCAN by independent particles, moved to HSE06's gap, without excitons, local fields, phonons or spin–orbit coupling", "program": "dft", "known_error": "We have no test on magnets, and in our tests on 54 other crystals with direct gaps over 1.2 eV, it missed the refractive index measured below the gap by 3% on average."}, "notes": ["In a magnet one shift for all transitions is crude, and those within an ion's own shell, which colour many such crystals, are missing.", "HSE06 can open a false gap in a magnetic chalcogenide, pnictide or intermetallic compound of V, Cr, Fe, Co or Ni that is really a metal, or make a real gap far too wide: in one of our tests three times the measured one.", "The onsets share the error of HSE06's gap. In our tests on 44 magnetic insulators of 3d metals, HSE06 missed the measured gap, mostly an edge of absorption, by 0.7 eV on average, and was usually too wide.", "The remaining notes are on the crystal's structure and ground state.", "r²SCAN can choose the wrong magnetic order, or give one to a crystal that really has none."], "caution": "Some of these results are doubtful; see the notes after them.", "values": {"refractive_index_at_long_wavelengths": 2.81, "electronic_permittivity": 7.9, "refractive_index_at_589_nm": 3.25, "refractive_index_at_589_nm_by_polarisation": {"along a": 3.25, "along b": 3.23, "along c": 3.27}, "birefringence_at_long_wavelengths": 0.007, "birefringence_at_589_nm": 0.033, "abbe_number": null, "onset_of_direct_absorption_at_1_per_μm_eV": 2.19, "onset_above_band_gap_eV": 0.47, "onset_of_direct_absorption_at_10_per_μm_eV": 2.54, "direct_absorption_at_589_nm_per_μm": 0.6, "efficiency_of_an_ideal_solar_cell_0.5_μm_thick_by_direct_absorption_percent": 16.1}, "structure": {"cell": {"a": 7.343, "b": 7.386, "c": 10.411}, "sites": [["Cd", "2a", 0, 0, 0], ["Cd", "2b", 0, 0.5, 0.275], ["Cr", "4c", 0.2484, 0, 0.3991], ["Cr", "4d", 0, 0.2436, 0.645], ["Se", "4c", 0.2731, 0, 0.1565], ["S", "4c", 0.2217, 0, 0.6327], ["S", "4d", 0, 0.2173, 0.413], ["S", "4d", 0, 0.286, 0.877]], "relaxed_in": "r²SCAN", "starting_structure": "a calculated one from the Materials Project"}, "ground_state": {"method": "r²SCAN", "program": "dft", "energy_above_hull_meV_per_atom": 8, "magnetic_order": "ferromagnetic"}, "notes_on_the_results": {"notes": ["Every transition is moved up by 0.65 eV, which makes the least direct gap 1.90 eV, as in HSE06. The band gap in HSE06 is 1.73 eV, and without phonons nothing is absorbed between the two.", "The transition across r²SCAN's least direct gap, at Γ, is weak: its Kane energy 2|p|²/m is 0.64 eV, as a mean over polarisations (1.9 along a, 0.00 along b and 0.00 along c). The first transition at that point whose mean Kane energy is 1 eV or more lies 0.08 eV higher.", "The polarisations' onsets lie close together: their spread, from where one reaches 1 per μm to where all do, is 0.04 eV.", "Up to 9 eV, the mean ε₂, smoothed by 0.1 eV, has peaks of 9.2 at 3.5 eV, 9.1 at 4.1 eV and 9.8 at 5.0 eV.", "Light of 589 nm lies above the direct gap, so the index there is the real part of a complex one, which we haven't tested and which can change fast with the wavelength. The mean index rises by 0.4966 from 656 to 486 nm, for an Abbe number of 4.5, which doesn't count, since the crystal absorbs at or near those wavelengths.", "Sunlight (AM1.5G) offers 21.7 mA/cm² above the band gap of 1.73 eV, of which a film 500 nm thick on a mirror, with no reflection at its front, absorbs 12.4 by direct transitions. With only the radiative loss of a perfect absorber with that gap, a film's efficiency would be 16.1%.", "The remaining notes are on the crystal's structure and ground state.", "Without a U, the gap in r²SCAN of a compound with moments on an open d shell can be several times too narrow."]}, "run_times": {"this_property": ["HSE06 single point with band energies (14 atoms, 3×3×3 k-mesh, bands at 7 k-points, spin-polarised): 36 s on 16 vCPUs (AMD EPYC 9R45).", "r²SCAN single point with independent-particle optics (14 atoms, 128 k-points, 163 bands, k·p interpolation between the k-points, spin-polarised): 77 s on 16 vCPUs (Intel Xeon).", "r²SCAN single point with independent-particle optics (14 atoms, 128 k-points, 1 k-point for the optics, 40 empty bands, spin-polarised): 28 s on 16 vCPUs (AMD EPYC).", "Together these used 38 vCPU-minutes."]}}